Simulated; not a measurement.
{"formula": "Fe2NiCu", "space_group": "Pmmm", "property": "relaxed structure and formation energy", "method": {"name": "r²SCAN", "program": "dft", "known_error": "On magnetic metals in our tests, it missed measured formation enthalpies by 0.08 eV per atom and volumes by 2% on average. Its competing phases and elements may have used any of our builds. Put on one zero, their energies agreed within 0.13 meV per atom in nine of ten, but about one magnetic run in fifty ended in another state."}, "notes": ["A learned potential took the relaxation's first steps, and DFT finished it. No distortion of lower symmetry was looked for, except any that an order of spins or orbitals brings, so the crystal may be unstable against one.", "The hull is built from a list of measured and predicted phases of these elements, in the same method. Most of those were relaxed by a learned potential and then loosely by DFT, which in a few left the potential's cell as it was.", "In our tests the cohesive energies of 22 transition metals missed by 0.4 eV per atom on average, and a compound carries its elements' errors in proportion.", "The states at the Fermi level are averaged over about 0.1 eV.", "The formation energy is relative to ferromagnetic bcc Fe, ferromagnetic fcc Ni and fcc Cu.", "Our list of phases has no other structure of this formula, so none was compared.", "r²SCAN puts the magnetic metals Cr, Fe and Co too low in energy beside many of their compounds, so one that has been made can seem unstable, most of all where that element is among its competing phases. In our tests, the formation energies of CoSb, Co₂P, Zr₂Co, HfCo₂, FeGe, FeSi and Cr₃Si lay about 0.1 to 0.2 eV per atom above measured ones, but those of Pt's alloys with Cr or Fe (CrPt₃, FePt, FePt₃ and Fe₃Pt) lay about as far below.", "r²SCAN can give a metal moments that are too large, or that the real one lacks, and can choose the wrong order."], "structure": {"cell": {"a": 2.512, "b": 3.655, "c": 4.985}, "sites": [["Fe", "2q", 0, 0, 0.2445], ["Ni", "1f", 0.5, 0.5, 0], ["Cu", "1h", 0.5, 0.5, 0.5]], "relaxed_in": "r²SCAN", "before_relaxation": {"source": "a calculated one from the Alexandria database", "space_group": "Pmmm", "cell": {"a": 2.521, "b": 3.661, "c": 5.027}, "sites": [["Fe", "2q", 0, 0, 0.2449], ["Ni", "1f", 0.5, 0.5, 0], ["Cu", "1h", 0.5, 0.5, 0.5]]}}, "values": {"formation_energy_eV_per_atom": 0.011, "energy_above_hull_meV_per_atom": 70, "cohesive_energy_eV_per_atom": 4.46, "band_gap_eV": 0.0, "states_at_fermi_level_per_eV_per_atom": 0.48, "unenhanced_sommerfeld_coefficient_mJ_per_K2_per_mol_of_atoms": 1.14, "density_g_per_cm3": 8.49, "volume_Å3_per_atom": 11.44, "magnetic_order": "ferromagnetic", "kind_of_order_is_decided_in_this_method": true, "net_moment_μB_per_formula_unit": 6.44, "dimensions_of_bonding": 3, "is_polar": false, "nearest_neighbours_Å": {"Fe–Fe": 2.44, "Ni–Cu": 2.49}, "neighbours": {"Fe": "4 Fe (1 at 2.44, 2 at 2.51 and 1 at 2.55 Å), 4 Ni at 2.53 Å and 4 Cu at 2.56 Å [cuboctahedron]", "Ni": "2 Cu at 2.49 Å, 2 Ni at 2.51 Å and 8 Fe at 2.53 Å [cuboctahedron]", "Cu": "2 Ni at 2.49 Å, 2 Cu at 2.51 Å and 8 Fe at 2.56 Å [cuboctahedron]"}, "lowest_mixture_of_other_formulas": [{"formula": "FeNi", "space_group": "P4/mmm", "share_of_atoms": 0.429, "formation_energy_eV_per_atom": -0.105, "structure_is_from": "the Materials Project"}, {"formula": "Fe8Ni", "space_group": "I4/mmm", "share_of_atoms": 0.321, "formation_energy_eV_per_atom": -0.044, "structure_is_from": "Alexandria"}, {"formula": "Cu", "share_of_atoms": 0.25}], "energy_above_that_mixture_meV_per_atom": 70}, "run_times": {"relaxation_and_ground_state": ["The learned potential PET-OMat, first guess at the structure, which DFT may not use (4 atoms): 8 s on 4 vCPUs (AMD EPYC).", "r²SCAN single point, 22 runs: from 7 s (4 atoms, 200 k-points, spin-polarised) to 26 s (8 atoms, 480 k-points, spin-polarised, light settings) on 4 vCPUs (AMD EPYC), summing to 6.7 min.", "r²SCAN single point, 2 runs (8 atoms, spin-polarised): 13 s (980 k-points) and 18 s (968 k-points) on 16 vCPUs (AMD EPYC).", "r²SCAN relaxation, 6 runs (spin-polarised): from 10 s (4 atoms, 864 k-points, 6 steps) to 30 s (4 atoms, 4,446 k-points, 6 steps) on 16 vCPUs (AMD EPYC), summing to 1.7 min.", "r²SCAN single point with band energies (4 atoms, 4,446 k-points, bands at 716 k-points, spin-polarised): 22 s on 16 vCPUs (AMD EPYC).", "Together these used 68 vCPU-minutes."]}}